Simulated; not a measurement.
{"formula": "LaVO4", "space_group": "P4/nbm", "property": "Seebeck coefficient against doping and temperature", "of": {"carriers": "holes"}, "method": {"name": "Boltzmann equation at a constant relaxation time, on HSE06's bands with spin–orbit coupling, as our own script fitted them to its levels and r²SCAN's", "program": "The DFT code and BoltzTraP2 26.3.1", "known_error": "In our only tests with gaps over 1 eV in r²SCAN, on three oxides and TiCoSb, whose gaps reach 2.2 eV, it fell short of all 14 measured coefficients, typically by a third."}, "notes": ["BoltzTraP2 interpolated the bands from 365 k-points that symmetry leaves distinct, and misses further points near the edges by about 1 meV.", "Each mass is that of one parabolic band with as many holes and the same conductivity or Seebeck coefficient.", "While one sign of carrier conducts, the coefficient depends on how the relaxation time changes with energy, and not on its length. The second set of values has scattering in proportion to the density of states, which in doped crystals missed measurements by more, nearly always falling short, and sometimes had the wrong sign.", "Doping only moves the Fermi level in the static crystal's bands, which is crude at 10²¹ per cm³. Phonon drag and polarons are left out, and whether the crystal can be so doped or so heated isn't calculated.", "The remaining notes are on the crystal's structure and ground state.", "In our tests on thirteen oxides of pentavalent V, the gap in r²SCAN was from 13% narrower than the measured one to 30% wider, and more often wider."], "caution": "Some of these results are doubtful; see the notes after them.", "values": {"net_doping_per_cm3": [1e+18, 1e+19, 1e+20, 1e+21], "seebeck_coefficient_microvolt_per_K": {"300 K": [765, 566, 370, 181], "600 K": [839, 640, 442, 246], "900 K": [869, 671, 472, 274]}, "seebeck_coefficient_with_scattering_by_density_of_states_microvolt_per_K": {"300 K": [697, 499, 306, 141], "600 K": [804, 606, 408, 219], "900 K": [855, 656, 458, 264]}, "seebeck_coefficient_by_axis_microvolt_per_K": {"a": {"300 K": [766, 567, 370, 181], "600 K": [838, 640, 442, 245], "900 K": [867, 669, 471, 272]}, "c": {"300 K": [711, 513, 318, 157], "600 K": [883, 686, 489, 306], "900 K": [954, 757, 559, 364]}}, "conductivity_over_relaxation_time_1e18_per_ohm_m_s": {"300 K": [0.0093, 0.093, 0.93, 9.1], "600 K": [0.0084, 0.084, 0.83, 8.2], "900 K": [0.0075, 0.075, 0.75, 7.3]}, "conductivity_over_relaxation_time_by_axis_1e18_per_ohm_m_s": {"a": {"300 K": [0.014, 0.14, 1.4, 13], "600 K": [0.012, 0.12, 1.2, 12], "900 K": [0.011, 0.11, 1.1, 11]}, "c": {"300 K": [0.00042, 0.0042, 0.04, 0.3], "600 K": [0.00035, 0.0035, 0.035, 0.35], "900 K": [0.00044, 0.0044, 0.044, 0.45]}}, "fermi_level_below_the_valence_band_top_eV": {"300 K": [-0.16, -0.1, -0.04, 0.03], "600 K": [-0.38, -0.26, -0.14, -0.01], "900 K": [-0.62, -0.44, -0.26, -0.07]}, "conductivity_mass_in_electron_masses": {"300 K": [3.0, 3.0, 3.0, 3.1], "600 K": [3.4, 3.4, 3.4, 3.4], "900 K": [3.8, 3.8, 3.8, 3.8]}, "seebeck_mass_in_electron_masses": {"300 K": [8.2, 8.2, 8.2, 8.1], "600 K": [7.3, 7.3, 7.2, 7.1], "900 K": [6.1, 6.1, 6.1, 5.9]}, "highest_power_factor_over_relaxation_time_1e10_W_per_m_K2_s": {"300 K": 30, "600 K": 49, "900 K": 55}, "doping_at_that_power_factor_per_cm3": {"300 K": 1e+21, "600 K": 1e+21, "900 K": 1e+21}, "seebeck_coefficient_at_that_power_factor_microvolt_per_K": {"300 K": 181, "600 K": 246, "900 K": 274}, "gap_of_these_bands_eV": 4.04}, "structure": {"origin_choice": 2, "cell": {"a": 5.789, "c": 4.788}, "sites": [["La", "2a", 0.25, 0.25, 0], ["V", "2d", 0.75, 0.25, 0.5], ["O", "8m", 0.0877, 0.9123, 0.2705]], "relaxed_in": "r²SCAN", "starting_structure": "a guess, made by putting other elements into a known structure and scaling its cell"}, "ground_state": {"method": "r²SCAN", "program": "dft", "energy_above_hull_meV_per_atom": 69, "magnetic_order": "none"}, "notes_on_the_results": {"notes": ["The bands are r²SCAN's, corrected by a fit to HSE06's own levels at 51 k-points. Near the edges the fit misses a point that is left out of it by about 8 meV, on average.", "The bands have a gap of 4.04 eV, against a gap of 2.92 eV in r²SCAN with spin–orbit coupling. HSE06 places f bands only roughly, so these results would be unreliable if the narrow f bands of La lay near a band edge, which this calculation doesn't tell.", "Within 0.3 eV of their top, the valence bands have maxima at Z (one valley), at Z (one valley, 0.02 eV lower), at M (one valley, 0.14 eV lower) and at A (one valley, 0.17 eV lower). Valleys with a barrier of under 15 meV between them count as one.", "The values without an axis are for grains of all orientations side by side. It can conduct under 5% as well along c as it does at best, so the coefficient there is of little use.", "The highest power factor is sought among the dopings of 10¹⁷ to 10²¹ per cm³ that give the coefficient the carriers' own sign, and leave the Fermi level within 0.5 eV of the gap. At 300, 600 and 900 K it is still rising at one of those limits.", "The remaining notes are on the crystal's structure and ground state.", "The crystal's relaxation began in space group P2/c with 12 atoms in the primitive cell, and ended within 0.03 Å of the higher symmetry of space group P4/nbm.", "The crystal lies 69 meV per atom above another structure of this formula, one from the Materials Project in space group I4_1/amd.", "Another structure of this formula, a measured one (COD 2300278) in space group P2_1/c, lies 59 meV per atom below the crystal."]}, "run_times": {"this_property": ["r²SCAN+SOC single point with band energies, 7 runs (12 atoms, 54 k-points): from 5 s (bands at 11 k-points) to 21 s (bands at 95 k-points) on 16 vCPUs (AMD EPYC), summing to 98 s.", "Gaussian-process model of a hybrid's correction to the bands, 3 runs: 2 to 3 s each on 4 vCPUs (AMD EPYC), summing to 8 s.", "HSE06+SOC single point with band energies, 2 runs (12 atoms, 24 k-points, light settings): 44 s (bands at 22 k-points) and 55 s (bands at 18 k-points) on 16 vCPUs (AMD EPYC).", "BoltzTraP2, band interpolation and Boltzmann transport (12 atoms, 11 bands, 365 irreducible k-points): 7 s on 4 vCPUs (AMD EPYC).", "BoltzTraP2, band interpolation and search for valleys (12 atoms, 11 bands, 365 irreducible k-points): 3 s on 4 vCPUs (AMD EPYC).", "Together these used 54 vCPU-minutes."]}}